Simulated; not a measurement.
{"formula": "Tl2NiO4", "space_group": "Ima2", "property": "magnetic ground state among collinear orders", "method": {"name": "r²SCAN+U (U = 2.4 eV on Ni)", "program": "dft", "known_error": "On oxides and halides with a U in our tests, it told rightly whether a magnet has a net moment or is an antiferromagnet in 158 of 184, missed measured ordered moments by 0.3 μB on average, and gave an order to 10 of 11 that really have none. Its competing phases and elements may have used any of our builds. Put on one zero, their energies agreed within 0.13 meV per atom in nine of ten, but about one magnetic run in fifty ended in another state."}, "notes": ["The moments are spins alone, and a site's is that within a sphere whose radius is about 0.4 of its atom's shortest bond.", "The values with spin–orbit coupling rest on a further run, with no atom moved and the spins started along c. All the others leave it out.", "In our tests on oxides of divalent Mn or Ni, the gap in r²SCAN with a U was mostly too narrow, by up to 1.8 eV.", "With a U, an order of the d orbitals can distort a crystal far more than it really does."], "caution": "Some of these results are doubtful; see the notes after them.", "structure": {"cell": {"a": 6.456, "b": 9.203, "c": 6.565}, "sites": [["Tl", "4a", 0, 0, 0], ["Tl", "4b", 0.25, 0.2484, 0.2475], ["Ni", "4b", 0.25, 0.6232, 0.0019], ["O", "4b", 0.25, 0.0053, 0.7559], ["O", "4b", 0.25, 0.5011, 0.7455], ["O", "8c", 0.0025, 0.2484, 0.9947]], "relaxed_in": "r²SCAN+U (U = 2.4 eV on Ni)", "starting_structure": "a calculated one from the Open Quantum Materials Database"}, "values": {"magnetic_order": "antiferromagnetic", "kind_of_order_is_decided_in_this_method": true, "net_moment_μB_per_formula_unit": 0.0, "site_moments_μB": {"Ni": [1.7, -1.7]}, "with_spin_orbit": {"sizes_of_spin_moments_μB": {"Ni": 1.7}}, "without_it_on_the_same_k_points": {"sizes_of_spin_moments_μB": {"Ni": 1.7}}, "list_of_orders": [{"order": "the ground state's order (spins opposed in all of the Ni–Ni pairs at 3.95 Å and none at 4.02 Å)", "energy_meV_per_magnetic_atom": -4.4}, {"order": "spins opposed in half of the Ni–Ni pairs at 3.95 Å and none at 4.02 Å", "energy_meV_per_magnetic_atom": -4.3}, {"order": "spins opposed in half of the Ni–Ni pairs at 3.95 Å and all at 4.02 Å", "energy_meV_per_magnetic_atom": -4.1}, {"order": "spins opposed in half of the Ni–Ni pairs at 3.95 Å and half at 4.02 Å", "energy_meV_per_magnetic_atom": -3.7}, {"order": "parallel spins", "energy_meV_per_magnetic_atom": 0}]}, "ground_state": {"method": "r²SCAN+U", "program": "dft", "energy_above_hull_meV_per_atom": 172}, "notes_on_the_results": {"notes": ["By their coarse meshes of k-points, the list's energies can be several meV off.", "The crystal's relaxation began in space group I4_1/amd with 14 atoms in the primitive cell, and didn't keep that symmetry.", "Another structure of this formula, one built by analogy with a form of NiGa₂O₄, in space group Imma, lies 133 meV per atom below the crystal.", "Spins are opposed in all of the Ni–Ni pairs at 3.95 Å and in none at 4.03 Å. The spins form alternating (100) layers, 3.2 Å apart.", "This is the lowest state found from ten collinear starts. The list's distances and energies, per Ni, are from rougher runs with fewer k-points, on the structure relaxed from parallel spins. With the two compared states relaxed and with the full k-points, this state lies 4.5 meV per Ni below parallel spins. The list leaves out further states, from −3.1 up.", "The electrons with a U may settle in several states, and this is the lowest that a search found in this cell. The orbitals with a U have less symmetry than the starting structure, and the atoms were free to follow. A run that starts from free atoms' orbitals, with high parallel spins, ends instead in a metal. That lies 50 meV per atom above the lowest state that a search of the orbitals finds, with both on a starting guess that a learned potential had relaxed and DFT hadn't.", "The ground state's band edges weren't searched for again with spin–orbit coupling, so its gap with that may be too wide."]}}